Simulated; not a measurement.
{"formula": "TiCoGa", "space_group": "R3m", "property": "relaxed structure and formation energy", "method": {"name": "r²SCAN", "program": "dft", "known_error": "On magnetic metals in our tests, it missed measured formation enthalpies by 0.08 eV per atom and volumes by 2% on average. Its competing phases and elements may have used any of our builds. Put on one zero, their energies agreed within 0.13 meV per atom in nine of ten, but about one magnetic run in fifty ended in another state."}, "notes": ["A learned potential took the relaxation's first steps, and DFT finished it. No distortion of lower symmetry was looked for, except any that an order of spins or orbitals brings, so the crystal may be unstable against one.", "The hull is built from a list of measured and predicted phases of these elements, in the same method. Most of those were relaxed by a learned potential and then loosely by DFT, which in a few left the potential's cell as it was.", "In our tests the cohesive energies of 22 transition metals missed by 0.4 eV per atom on average, and a compound carries its elements' errors in proportion.", "The states at the Fermi level are averaged over about 0.1 eV.", "A label such as Ti1 counts that element's sites, in the structure's order.", "The formation energy is relative to ω-Ti (lower in r²SCAN than its usual form), ferromagnetic fcc Co (lower in r²SCAN than its usual form) and α-Ga.", "r²SCAN puts the magnetic metals Cr, Fe and Co too low in energy beside many of their compounds, so one that has been made can seem unstable, most of all where that element is among its competing phases. In our tests, the formation energies of CoSb, Co₂P, Zr₂Co, HfCo₂, FeGe, FeSi and Cr₃Si lay about 0.1 to 0.2 eV per atom above measured ones, but those of Pt's alloys with Cr or Fe (CrPt₃, FePt, FePt₃ and Fe₃Pt) lay about as far below."], "caution": "Some of these results are doubtful; see the notes after them.", "structure": {"cell": {"a": 4.081, "c": 17.562}, "sites": [["Ti", "3a", 0, 0, 0], ["Ti", "3a", 0, 0, 0.1699], ["Co", "3a", 0, 0, 0.3121], ["Co", "3a", 0, 0, 0.4465], ["Ga", "3a", 0, 0, 0.5846], ["Ga", "3a", 0, 0, 0.7483]], "relaxed_in": "r²SCAN", "before_relaxation": {"source": "a calculated one from the Alexandria database", "space_group": "R3m", "cell": {"a": 4.099, "c": 17.712}, "sites": [["Ti", "3a", 0, 0, 0], ["Ti", "3a", 0, 0, 0.1703], ["Co", "3a", 0, 0, 0.3119], ["Co", "3a", 0, 0, 0.4475], ["Ga", "3a", 0, 0, 0.5849], ["Ga", "3a", 0, 0, 0.7484]]}}, "values": {"formation_energy_eV_per_atom": -0.423, "energy_above_hull_meV_per_atom": 91, "cohesive_energy_eV_per_atom": 4.51, "band_gap_eV": 0.0, "states_at_fermi_level_per_eV_per_atom": 0.36, "unenhanced_sommerfeld_coefficient_mJ_per_K2_per_mol_of_atoms": 0.86, "density_g_per_cm3": 6.94, "volume_Å3_per_atom": 14.07, "magnetic_order": "antiferromagnetic", "kind_of_order_is_decided_in_this_method": true, "net_moment_μB_per_formula_unit": 0.0, "dimensions_of_bonding": 3, "is_polar": true, "nearest_neighbours_Å": {"Co–Co": 2.36, "Ti–Co": 2.39, "Co–Ga": 2.42}, "neighbours": {"Ti1": "6 Co (3 at 2.39 and 3 at 3.08 Å), 6 Ga at 2.76 Å and 1 Ti at 2.98 Å", "Ti2": "4 Co (1 at 2.50 and 3 at 2.56 Å), 6 Ga (3 at 2.76 and 3 at 2.82 Å) and 1 Ti at 2.98 Å", "Co1": "1 Co at 2.36 Å, 4 Ti (3 at 2.39 and 1 at 2.50 Å) and 3 Ga at 2.59 Å", "Co2": "1 Co at 2.36 Å, 4 Ga (3 at 2.42 and 1 at 2.43 Å) and 6 Ti (3 at 2.56 and 3 at 3.08 Å)", "Ga1": "4 Co (1 at 2.43 and 3 at 2.59 Å), 6 Ti at 2.76 Å and 1 Ga at 2.87 Å", "Ga2": "3 Co at 2.42 Å, 6 Ti (3 at 2.76 and 3 at 2.82 Å) and 1 Ga at 2.87 Å"}, "lowest_mixture_of_other_formulas": [{"formula": "Co2TiGa", "space_group": "Fm-3m", "share_of_atoms": 0.667, "formation_energy_eV_per_atom": -0.509, "structure_is_from": "the Materials Project"}, {"formula": "TiGa", "space_group": "P4/mmm", "share_of_atoms": 0.333, "formation_energy_eV_per_atom": -0.527, "structure_is_from": "the Materials Project"}], "energy_above_that_mixture_meV_per_atom": 91}, "notes_on_the_results": {"notes": ["Another structure of this formula, one built by analogy with a form of TiNiGa, in space group P-62m, lies 44 meV per atom below the crystal. That structure has a formation energy of −0.467 eV per atom and 13.3 Å³ per atom, and is listed with 9 atoms in its primitive cell. On its own mesh of k-points, that structure's gap is zero in r²SCAN.", "DFT often gives a metal weak moments that the real one lacks, so this one's may not be real.", "In its magnetic order, a distortion strains the crystal by up to 0.3% and shifts atoms by up to 0.02 Å, which is averaged out in the structure that is given."]}, "run_times": {"relaxation_and_ground_state": ["The learned potential PET-OMat, first guess at the structure, which DFT may not use (6 atoms): 6 s on 4 vCPUs (AMD EPYC).", "r²SCAN single point, 9 runs: from 9 s (6 atoms, 392 k-points, light settings) to 59 s (6 atoms, 1,323 k-points, spin-polarised) on 4 vCPUs, summing to 4.0 min.", "r²SCAN single point, 6 runs (spin-polarised): from 22 s (12 atoms, 196 k-points, light settings) to 61 s (12 atoms, 648 k-points) on 16 vCPUs, summing to 4.0 min.", "r²SCAN relaxation, 3 runs (spin-polarised): from 9 s (6 atoms, 500 k-points, 5 steps) to 43 s (12 atoms, 240 k-points, 5 steps) on 16 vCPUs, summing to 64 s.", "r²SCAN single point with band energies (12 atoms, 648 k-points, bands at 378 k-points, spin-polarised): 48 s on 16 vCPUs (AMD EPYC).", "Together these used 1.9 vCPU-hours."]}}